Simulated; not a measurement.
{"formula": "Cs3Bi2F9", "space_group": "P321", "property": "band gap", "method": {"name": "HSE06, without phonons or spin–orbit coupling, but for the values that name the coupling", "program": "dft", "known_error": "In our tests on 56 compounds of Tl, Pb or Bi, HSE06 without spin–orbit coupling missed the measured gap by 0.5 eV on average, and was usually too wide."}, "notes": ["The change that spin–orbit coupling makes to the gap is from HSE06 made self-consistent with it.", "In our tests on 16 gaps under 4 eV, HSE06 with the coupling was 0.2 eV narrower than measured on average, and it can be 1 eV narrower in an ionic crystal."], "values": {"band_gap_eV": 5.84, "gap_type": "indirect", "valence_top_at": "Γ", "conduction_bottom_at": "K", "least_direct_gap_eV": 5.95, "least_direct_gap_at": "Γ", "band_gap_with_spin_orbit_eV": 4.7, "least_direct_gap_with_spin_orbit_eV": 4.77}, "structure": {"cell": {"a": 7.107, "c": 8.028}, "sites": [["Cs", "1a", 0, 0, 0], ["Cs", "2d", "1/3", "2/3", 0.3727], ["Bi", "2d", "1/3", "2/3", 0.8653], ["F", "3e", 0.4095, 0, 0], ["F", "6g", 0.124, 0.7148, 0.7021]], "relaxed_in": "r²SCAN", "starting_structure": "a calculated one, made by putting other elements into a structure from the Materials Project or the Crystallography Open Database and relaxing it with the learned potential PET-OMat"}, "ground_state": {"method": "r²SCAN", "program": "dft", "energy_above_hull_meV_per_atom": 37, "band_gap_eV": 5.06, "band_gap_with_spin_orbit_eV": 3.91, "magnetic_order": "none"}, "run_times": {"this_property": ["HSE06 single point with band energies, 2 runs (14 atoms, 18 k-points): 11 s (bands at 1 k-point) and 17 s (bands at 2 k-points) on 16 vCPUs (AMD EPYC).", "HSE06+SOC single point with band energies (14 atoms, 18 k-points, bands at 1 k-point): 80 s on 16 vCPUs (AMD EPYC).", "Together these used 29 vCPU-minutes."]}}